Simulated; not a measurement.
{"formula": "C2H2CdClN3", "space_group": "C2/c", "property": "orbital make-up of the electronic states", "method": {"name": "r²SCAN+rVV10, with Löwdin's projections of the states", "program": "our DFT code", "known_error": "In our tests on 61 crystals, our DFT code and VASP agreed within 0.05 eV on a centre and 1 point on a share nine times in ten, but another choice of orbitals often changes a share by 10 to 60% of itself, and typically moves a centre by 0.1 eV, or by 0.3 for an early metal's d and 0.7 for a metal's p."}, "notes": ["Our DFT code projects the states on free atoms' orbitals, made orthogonal by Löwdin's method, and our own script averages over energy, so counts and shares are approximate.", "A shell's centre is the mean energy of the middle 80% of its filled states, over all its element's atoms, and its marks are the means around their 10% and 90% points. Its count includes its share of the bonds, so a formally empty shell has one too.", "What a shell has below the lowest energy that is counted, as in the 2s bands of N, O and F, is left out, so its count can be short.", "In our tests against measurement (in arXiv:1505.05245 and arXiv:2007.11150), r²SCAN put the d states of Zn and Cd 1.6 to 3.2 eV too high.", "Energies are from the valence-band top, and states are counted down to −12 eV, or −17 for Cd 4d. A shell may have gaps between its marks, so its centre is a mean and needn't be a level. Weight in a distant band can pull a mark far out, and the centre too.", "The shares of the highest filled and the lowest empty state are means over any states that are degenerate with them. Those within 0.3 eV can differ, since a flatter band nearby can outweigh that state.", "The remaining notes are on the crystal's structure and ground state.", "The gap in r²SCAN+rVV10 is typically 20 to 30% too narrow, by our tests."], "caution": "Some of these results are doubtful; see the notes after them.", "values": {"filled_shells": {"Cd 4d": {"electrons_per_atom": 10.0, "centre_eV": -6.46, "lower_mark_eV": -7.0, "upper_mark_eV": -5.3}, "C 2p": {"electrons_per_atom": 2.8, "centre_eV": -4.36, "lower_mark_eV": -9.3, "upper_mark_eV": -0.3}, "N 2p": {"electrons_per_atom": 3.4, "centre_eV": -3.85, "lower_mark_eV": -9.3, "upper_mark_eV": -0.6}, "H 1s": {"electrons_per_atom": 0.7, "centre_eV": -6.11, "lower_mark_eV": -9.6, "upper_mark_eV": -3.7}, "Cl 3p": {"electrons_per_atom": 5.7, "centre_eV": -1.64, "lower_mark_eV": -3.6, "upper_mark_eV": -0.7}}, "shares_within_0.3_eV_of_the_valence_band_top_percent": {"C 2p": 59, "N 2p": 35, "Cl 3p": 5, "Cd 4d": 1, "the rest": 1}, "shares_within_0.3_eV_of_the_conduction_band_bottom_percent": {"N 2p": 9, "Cl 3p": 3, "H 1s": 2, "C 2p": 2, "the rest": 83}, "shares_of_the_highest_filled_state_percent": {"C 2p": 62, "N 2p": 32, "Cl 3p": 5}, "shares_of_the_lowest_empty_state_percent": {"N 2p": 7, "H 1s": 3, "Cl 3p": 2, "C 2p": 2, "the rest": 86}}, "structure": {"cell": {"a": 8.71, "b": 13.616, "c": 11.737, "beta": 93.35}, "sites": [["Cd", "4e", 0, 0.1278, 0.25], ["Cd", "8f", 0.1568, 0.2151, 0.6454], ["C", "8f", 0.0752, 0.4515, 0.2721], ["C", "8f", 0.1198, 0.3503, 0.9868], ["C", "8f", 0.2369, 0.1142, 0.036], ["N", "4e", 0, 0.301, 0.25], ["N", "8f", 0.0681, 0.2978, 0.8954], ["N", "8f", 0.1179, 0.357, 0.2853], ["N", "8f", 0.1735, 0.3013, 0.8186], ["N", "8f", 0.2074, 0.1456, 0.1413], ["H", "8f", 0.0522, 0.3592, 0.0599], ["H", "8f", 0.1526, 0.4891, 0.7939], ["H", "8f", 0.1572, 0.0693, 0.9854], ["Cl", "4e", 0, 0.9294, 0.25], ["Cl", "8f", 0.184, 0.133, 0.4424]], "relaxed_in": "r²SCAN+rVV10", "starting_structure": "a measured one from the Crystallography Open Database"}, "ground_state": {"method": "r²SCAN+rVV10", "program": "our DFT code", "energy_above_hull_meV_per_atom": 197, "magnetic_order": "none"}, "notes_on_the_results": {"notes": ["The rest of the states lies in shells that aren't named, such as most elements' outer s, or in no orbital, as between the atoms. At the conduction-band bottom it is so large that the named shells are a poor description. Most metals' empty p shells aren't projected on, so their neighbours' counts and shares take in part of that weight."]}, "run_times": {"this_property": ["Our DFT code, r²SCAN+rVV10 single point with density of states (54 atoms, 48 k-points, 320-point k-mesh for the density of states): 2.1 min on 16 vCPUs (AMD EPYC)."]}}